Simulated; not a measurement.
{"formula": "BaPd6In12", "space_group": "R-3m", "property": "plasma frequency and Fermi velocity", "method": {"name": "r²SCAN", "program": "The DFT code and BoltzTraP2 26.3.1", "known_error": "In our tests on 28 metals, its plasma frequencies missed the measured ones by 13% in the median and were mostly too high, most of all in the magnets Fe and FeSn, at 1.7 and 2.6 times the measured."}, "notes": ["BoltzTraP2 interpolated the bands from 3281 irreducible k-points. The sums over the Fermi surface are at 300 K, without spin–orbit coupling. The plasma frequency is Drude's, unscreened. All electrons are taken to have one mean free path λ, which isn't calculated. Correlations that make electrons heavier are left out."], "structure": {"cell": {"a": 12.441, "c": 9.515}, "sites": [["Ba", "3a", 0, 0, 0], ["Pd", "18h", 0.1426, 0.8574, 0.5863], ["In", "18g", 0.3813, 0, 0.5], ["In", "18h", 0.0864, 0.9136, 0.3311]], "relaxed_in": "r²SCAN", "starting_structure": "a calculated one from the Alexandria database"}, "values": {"plasma_frequency_eV": 3.49, "rms_fermi_velocity_1e5_m_per_s": 4.82, "resistivity_times_mean_free_path_1e-16_ohm_m2": 22.2, "lowest_plasma_frequency_eV": 3.3, "highest_plasma_frequency_eV": 3.58, "resistivity_times_mean_free_path_along_best_axis_1e-16_ohm_m2": 21.5, "resistivity_times_mean_free_path_along_worst_axis_1e-16_ohm_m2": 23.9}, "ground_state": {"method": "r²SCAN", "program": "dft", "energy_above_hull_meV_per_atom": 70, "magnetic_order": "none"}, "notes_on_the_results": {"notes": ["The plasma frequency is 3.58 eV in the ab plane and 3.30 along c, with a root mean square of 3.49. On their own k-mesh, these sums have 0.45 states per eV and atom at the Fermi level.", "The resistivity times λ is 21.5 × 10⁻¹⁶ Ω m² in the ab plane and 23.9 along c, with a harmonic mean of 22.2."]}, "run_times": {"this_property": ["r²SCAN single point with band energies, 15 runs (19 atoms, 100 k-points): from 22 s (bands at 29 k-points) to 3.2 min (bands at 578 k-points) on 16 vCPUs, summing to 25 min.", "BoltzTraP2, band interpolation and Boltzmann transport, 5 runs (19 atoms): from 4 s (6 bands, 29 irreducible k-points) to 13 s (7 bands, 1,156 irreducible k-points) on 4 vCPUs (AMD EPYC), summing to 34 s.", "BoltzTraP2, band interpolation and Boltzmann transport (19 atoms, 7 bands, 3,281 irreducible k-points): 42 s on 32 vCPUs (Intel Xeon).", "Together these used 7.0 vCPU-hours."]}}